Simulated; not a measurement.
{"formula": "WO2F2", "space_group": "Cmcm", "property": "Seebeck coefficient against doping and temperature", "of": {"carriers": "electrons"}, "method": {"name": "Boltzmann equation at a constant relaxation time, on HSE06's bands with spin–orbit coupling, as our own script fitted them to its levels and r²SCAN's", "program": "The DFT code and BoltzTraP2 26.3.1", "known_error": "In our only tests with gaps over 1 eV in r²SCAN, on three oxides and TiCoSb, whose gaps reach 2.2 eV, it fell short of all 14 measured coefficients, typically by a third. Our checks add no k-points between the lines that a note describes, so a value can occasionally be off by several times what they show, above all where many bands cross near an edge, as in a supercell."}, "notes": ["Each mass is that of one parabolic band with as many electrons and the same conductivity or Seebeck coefficient.", "While one sign of carrier conducts, the coefficient depends on how the relaxation time changes with energy, and not on its length. The second set of values has scattering in proportion to the density of states, which in doped crystals missed measurements by more, nearly always falling short, and sometimes had the wrong sign.", "The highest power factor is sought among the dopings of 10¹⁷ to 10²¹ per cm³ that give the coefficient the carriers' own sign, and leave the Fermi level within 0.5 eV of the gap.", "Doping only moves the Fermi level in the static crystal's bands, which is crude at 10²¹ per cm³. Phonon drag and polarons are left out, and whether the crystal can be so doped or so heated isn't calculated.", "The remaining notes are on the crystal's structure and ground state.", "In a wide-gap oxide of Ti, V, Nb, Ta, Mo or W, the gap in r²SCAN+rVV10 is typically 0 to 15% below the measured edge of absorption, by our tests.", "With spin–orbit coupling a gap in r²SCAN+rVV10 is usually too narrow, so it needn't be nearer the real one than the gap without."], "caution": "Some of these results are doubtful; see the notes after them.", "structure": {"cell": {"a": 5.44, "b": 5.481, "c": 8.343}, "sites": [["W", "4c", 0, 0.1834, 0.25], ["O", "8g", 0.2485, 0.9797, 0.25], ["F", "8f", 0, 0.2532, 0.0323]], "relaxed_in": "r²SCAN+rVV10", "starting_structure": "a calculated one from the Materials Project"}, "values": {"net_doping_per_cm3": [1e+18, 1e+19, 1e+20, 1e+21], "seebeck_coefficient_microvolt_per_K": {"300 K": [-581, -383, -186, -35], "600 K": [-644, -446, -249, -74], "900 K": [-685, -487, -289, -108]}, "seebeck_coefficient_with_scattering_by_density_of_states_microvolt_per_K": {"300 K": [-573, -375, -176, -11], "600 K": [-626, -428, -229, -43], "900 K": [-658, -460, -261, -72]}, "seebeck_coefficient_by_axis_microvolt_per_K": {"a": {"300 K": [-579, -381, -183, -30], "600 K": [-640, -441, -244, -67], "900 K": [-679, -481, -283, -103]}, "b": {"300 K": [-583, -385, -188, -39], "600 K": [-648, -450, -253, -79], "900 K": [-689, -491, -294, -110]}, "c": {"300 K": [null, null, null, null], "600 K": [null, null, null, null], "900 K": [null, null, null, null]}}, "conductivity_over_relaxation_time_1e18_per_ohm_m_s": {"300 K": [0.04, 0.4, 3.9, 31], "600 K": [0.036, 0.36, 3.6, 29], "900 K": [0.033, 0.33, 3.2, 27]}, "conductivity_over_relaxation_time_by_axis_1e18_per_ohm_m_s": {"a": {"300 K": [0.055, 0.55, 5.4, 39], "600 K": [0.049, 0.49, 4.8, 37], "900 K": [0.043, 0.43, 4.2, 34]}, "b": {"300 K": [0.064, 0.64, 6.3, 54], "600 K": [0.06, 0.6, 5.9, 51], "900 K": [0.055, 0.55, 5.5, 48]}, "c": {"300 K": [null, null, null, null], "600 K": [null, null, null, null], "900 K": [null, null, null, null]}}, "fermi_level_above_the_conduction_band_bottom_eV": {"300 K": [-0.12, -0.06, 0.01, 0.19], "600 K": [-0.29, -0.17, -0.04, 0.17], "900 K": [-0.47, -0.29, -0.1, 0.16]}, "conductivity_mass_in_electron_masses": {"300 K": [0.71, 0.71, 0.73, 0.91], "600 K": [0.78, 0.78, 0.79, 0.96], "900 K": [0.86, 0.86, 0.87, 1.0]}, "seebeck_mass_in_electron_masses": {"300 K": [2.0, 2.0, 1.8, 1.2], "600 K": [1.6, 1.6, 1.6, 1.3], "900 K": [1.5, 1.5, 1.4, 1.3]}, "highest_power_factor_over_relaxation_time_1e10_W_per_m_K2_s": {"300 K": 14, "600 K": 26, "900 K": 37}, "doping_at_that_power_factor_per_cm3": {"300 K": 1e+20, "600 K": 3e+20, "900 K": 4e+20}, "seebeck_coefficient_at_that_power_factor_microvolt_per_K": {"300 K": -170, "600 K": -172, "900 K": -172}, "gap_of_these_bands_eV": 4.02}, "ground_state": {"method": "r²SCAN+rVV10", "program": "dft", "energy_above_hull_meV_per_atom": 0, "magnetic_order": "none"}, "notes_on_the_results": {"notes": ["The bands are r²SCAN's, corrected by a fit to HSE06's own levels at 48 k-points. Near the edges the fit misses a point that is left out of it by about 1 meV, on average.", "The bands have a gap of 4.02 eV, against a gap of 3.04 eV in r²SCAN with spin–orbit coupling.", "Within 0.3 eV of their bottom, the conduction bands have minima at a point near k = (0.19, 0, 0.44) (2 valleys). Here k is in the reciprocal axes of the conventional cell. Valleys with a barrier of under 15 meV between them count as one. Where two bands cross, the interpolation can make the crossing look like a valley.", "The sums count the calculated bands' states within 1.2 eV of the band edges, with BoltzTraP2's limit on the Fermi function's argument (fd._FD_XMAX) set to 60. For the second set, our script finds the mean squared velocity at each energy in bins of 0.005 meV, on up to eight randomly shifted k-meshes.", "BoltzTraP2 interpolated the bands from 521 k-points that symmetry leaves distinct, and misses further points near the edges by about 1 meV. The crystal's lattice planes lie up to 8.3 Å apart, so each k-point near a band edge was put on a line of 12 across the zone, at right angles to those planes. As a check, the sums were repeated with lines of half as many, and with a Fourier series that is smoother from one line to the next, each time with other random shifts. That changes the given tables of Seebeck coefficients and conductivities by 3% or less, with a coefficient's size taken as at least 86 μV/K and at most 500. Any that it changes by over 5%, or doesn't give, is null, as is an axis's coefficient wherever its conductivity is. So is any mass or power factor that rests on one, or itself changes by over 10%, or whose best doping isn't settled. The values along an axis are null wherever it conducts under 2% as well as the best, since the fit's errors of a few meV can exceed the bands' own dispersion along it.", "The values without an axis are for grains of all orientations side by side. It can conduct under 5% as well along c as it does at best, so the coefficient there is of little use."]}, "run_times": {"this_property": ["r²SCAN single point, 2 runs (10 atoms): 6 s (72 k-points) and 8 s (300 k-points) on 4 vCPUs (AMD EPYC).", "r²SCAN single point with band energies, 2 runs (10 atoms, 72 k-points): 5 s (bands at 18 k-points) and 9 s (bands at 103 k-points) on 4 vCPUs (AMD EPYC).", "r²SCAN+SOC single point with band energies, 5 runs (10 atoms, 72 k-points): from 7 s (bands at 18 k-points) to 18 s (bands at 122 k-points) on 16 vCPUs (AMD EPYC), summing to 64 s.", "Gaussian-process model of a hybrid's correction to the bands, 3 runs: 1 to 2 s each on 4 vCPUs (Intel Xeon), summing to 5 s.", "HSE06+SOC single point with band energies, 2 runs (10 atoms, 75 k-points, light settings): 46 s (bands at 12 k-points) and 53 s (bands at 18 k-points) on 16 vCPUs (AMD EPYC).", "r²SCAN+SOC single point with band energies, 2 runs (10 atoms, 72 k-points): 11 s (bands at 100 k-points) and 22 s (bands at 99 k-points) on 16 vCPUs (Intel Xeon).", "BoltzTraP2, band interpolation and Boltzmann transport, 3 runs (10 atoms, 9 bands): from 17 s (368 irreducible k-points) to 20 s (521 irreducible k-points) on 4 vCPUs (AMD EPYC), summing to 57 s.", "BoltzTraP2, band interpolation and search for valleys (10 atoms, 9 bands, 328 irreducible k-points): 3 s on 4 vCPUs (AMD EPYC).", "Together these used 58 vCPU-minutes."]}}